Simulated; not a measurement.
{"formula": "Sr5Si6", "space_group": "Cmmm", "property": "relaxed structure and formation energy", "method": {"name": "r²SCAN", "program": "dft", "known_error": "On alloys and other crystals with few anions or none in our tests, it missed measured formation enthalpies by 0.05 eV per atom and volumes by 1.5% on average. Its competing phases and elements may have used any of our builds. Put on one zero, their energies agreed within 0.13 meV per atom in nine of ten, but about one magnetic run in fifty ended in another state."}, "notes": ["A learned potential took the relaxation's first steps, and DFT finished it. No distortion of lower symmetry was looked for, except any that an order of spins or orbitals brings, so the crystal may be unstable against one.", "The hull is built from a list of measured and predicted phases of these elements, in the same method. Most of those were relaxed by a learned potential and then loosely by DFT, which in a few left the potential's cell as it was.", "The states at the Fermi level are averaged over about 0.1 eV.", "A label such as Sr1 counts that element's sites, in the structure's order.", "The formation energy is relative to fcc Sr (ferromagnetic in r²SCAN, unlike the real metal; the moments lower that metal by about 8 meV per Sr atom) and diamond Si.", "Our list of phases has no other structure of this formula, so none was compared."], "structure": {"cell": {"a": 4.03, "b": 29.849, "c": 4.807}, "sites": [["Sr", "2a", 0, 0, 0], ["Sr", "4i", 0, 0.3869, 0], ["Sr", "4j", 0, 0.197, 0.5], ["Si", "4i", 0, 0.2742, 0], ["Si", "4j", 0, 0.0853, 0.5], ["Si", "4j", 0, 0.4594, 0.5]], "relaxed_in": "r²SCAN", "before_relaxation": {"source": "a calculated one from the Alexandria database", "space_group": "Cmmm", "cell": {"a": 4.034, "b": 29.991, "c": 4.795}, "sites": [["Sr", "2a", 0, 0, 0], ["Sr", "4i", 0, 0.3865, 0], ["Sr", "4j", 0, 0.197, 0.5], ["Si", "4i", 0, 0.2743, 0], ["Si", "4j", 0, 0.0853, 0.5], ["Si", "4j", 0, 0.4596, 0.5]]}}, "values": {"formation_energy_eV_per_atom": -0.503, "energy_above_hull_meV_per_atom": 10, "cohesive_energy_eV_per_atom": 3.87, "band_gap_eV": 0.0, "states_at_fermi_level_per_eV_per_atom": 0.49, "unenhanced_sommerfeld_coefficient_mJ_per_K2_per_mol_of_atoms": 1.14, "density_g_per_cm3": 3.48, "volume_Å3_per_atom": 26.28, "magnetic_order": "none", "dimensions_of_bonding": 3, "is_polar": false, "nearest_neighbours_Å": {"Si–Si": 2.42, "Sr–Si": 3.23}, "neighbours": {"Sr1": "12 Si (8 at 3.36 and 4 at 3.50 Å) and 6 Sr (4 at 3.93 and 2 at 4.03 Å)", "Sr2": "7 Si (2 at 3.23, 4 at 3.24 and 1 at 3.37 Å) and 8 Sr (2 at 3.93, 4 at 4.01 and 2 at 4.03 Å)", "Sr3": "7 Si (4 at 3.25 and 3 at 3.33 Å) and 8 Sr (2 at 3.75, 4 at 4.01 and 2 at 4.03 Å)", "Si1": "2 Si at 2.48 Å (109° apart) and 7 Sr (4 at 3.25, 2 at 3.33 and 1 at 3.37 Å)", "Si2": "2 Si at 2.42 Å (113° apart) and 7 Sr (4 at 3.24, 1 at 3.33 and 2 at 3.50 Å)", "Si3": "3 Si (2 at 2.42 and 1 at 2.43 Å) and 6 Sr (2 at 3.23 and 4 at 3.36 Å)"}, "lowest_mixture_of_other_formulas": [{"formula": "SrSi", "space_group": "Cmcm", "share_of_atoms": 0.727, "formation_energy_eV_per_atom": -0.547, "structure_is_from": "the Materials Project"}, {"formula": "SrSi2", "space_group": "P4_132", "share_of_atoms": 0.273, "formation_energy_eV_per_atom": -0.424, "structure_is_from": "the Materials Project"}], "energy_above_that_mixture_meV_per_atom": 10}, "notes_on_the_results": {"notes": ["The relaxed crystal is itself among the listed phases, one from Alexandria.", "No moments survive from a start with parallel spins."]}, "run_times": {"relaxation_and_ground_state": ["The learned potential PET-MAD, first guess at the structure, which DFT may not use (11 atoms): 19 s on 4 vCPUs (AMD EPYC).", "r²SCAN single point, 3 runs (11 atoms): from 11 s (120 k-points, light settings) to 20 s (120 k-points, spin-polarised, light settings) on 4 vCPUs (AMD EPYC), summing to 46 s.", "r²SCAN single point (11 atoms, 432 k-points): 8 s on 16 vCPUs (AMD EPYC).", "r²SCAN relaxation (11 atoms, 160 k-points, 5 steps): 9 s on 16 vCPUs (AMD EPYC).", "r²SCAN single point with band energies (11 atoms, 160 k-points, bands at 177 k-points): 10 s on 16 vCPUs (AMD EPYC).", "Together these used 12 vCPU-minutes."]}}